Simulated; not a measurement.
{"formula": "Dy2ZnS4", "space_group": "Pnma", "property": "electronic permittivity and Born charges", "method": {"name": "HSE06 perturbation theory, with the ions held, on the structure from r²SCAN", "program": "our DFT code", "known_error": "In our tests of HSE06 on 19 crystals without moments, the electronic permittivity was typically 2% from the measured one, and at worst 35% too low, but no tested crystal had 4f in the core."}, "notes": ["The indices and the reflectance, at normal incidence, hold well below the gap and above the vibrations, and the polarisability is by Clausius and Mossotti's relation. A single permittivity is a mean over directions, and the single index and the reflectance follow from the mean electronic permittivity. The principal indices are listed lowest first, and the birefringence is their spread.", "Tensors have x along a and y in the plane of a and b, and a Born tensor is that of the atom at its site's listed position, with a row for each direction of the field. An element's sites are numbered in the structure's order.", "The structure's stability wasn't tested in HSE06.", "The remaining notes are on the crystal's structure and ground state.", "Dy is calculated as trivalent, with its 4f electrons held in the core, so their moment and levels are left out. Its PAW file is pslibrary's, regenerated with an added f projector that was set by agreement with VASP.", "The gap in r²SCAN is usually too narrow, but the 4f levels that are left out, above all Pr's and Tb's, can really lie inside a wide gap, and make the real one narrower still."], "caution": "Some of these results are doubtful; see the notes after them.", "structure": {"cell": {"a": 13.49, "b": 7.879, "c": 6.301}, "sites": [["Dy", "4a", 0, 0, 0], ["Dy", "4c", 0.2336, 0.25, 0.4939], ["Zn", "4c", 0.4081, 0.25, 0.911], ["S", "4c", 0.069, 0.25, 0.7419], ["S", "4c", 0.4098, 0.25, 0.2731], ["S", "8d", 0.1681, 0.5154, 0.2454]], "relaxed_in": "r²SCAN", "starting_structure": "a calculated one from the Materials Project"}, "values": {"electronic_permittivity": 5.23, "refractive_index": 2.29, "principal_refractive_indices": [2.28, 2.291, 2.293], "birefringence": 0.013, "reflectance_below_the_gap": 0.153, "electronic_polarisability_Å3_per_formula_unit": 23.4, "electronic_permittivity_tensor": [[5.2, 0, 0], [0, 5.26, 0], [0, 0, 5.25]], "born_charges_e": [{"site": "Dy1", "mean": 3.73, "tensor": [[3.58, -0.61, 0.19], [-0.56, 4.13, -0.5], [0.22, -0.44, 3.49]]}, {"site": "Dy2", "mean": 4.17, "tensor": [[4.54, 0, 0.18], [0, 4.19, 0], [0.1, 0, 3.77]]}, {"site": "Zn", "mean": 1.9, "tensor": [[1.64, 0, 0], [0, 1.73, 0], [0.01, 0, 2.34]]}, {"site": "S1", "mean": -2.47, "tensor": [[-2.8, 0, 0.72], [0, -2.25, 0], [0.7, 0, -2.35]]}, {"site": "S2", "mean": -2.39, "tensor": [[-2.27, 0, -0.04], [0, -2.19, 0], [-0.05, 0, -2.72]]}, {"site": "S3", "mean": -2.47, "tensor": [[-2.34, 0.19, -0.29], [0.15, -2.81, 0.61], [-0.31, 0.63, -2.27]]}]}, "ground_state": {"method": "r²SCAN", "program": "our DFT code", "energy_above_hull_meV_per_atom": 19, "magnetic_order_without_4f_moments": "none"}, "notes_on_the_results": {"notes": ["The field's k-mesh was a little too coarse. So HSE06's response is corrected by two thirds of the change that r²SCAN shows from that mesh to a converged one, since HSE06's electronic permittivity changed by about that share in our tests. Uncorrected, the mean electronic permittivity is 5.12.", "The remaining notes are on the crystal's structure and ground state.", "Learned potentials relaxed some other structures of this formula and put them higher, and DFT didn't calculate them, so one may still be lower."]}, "run_times": {"this_property": ["Our DFT code, HSE06 single point (28 atoms, 8 k-points): 2.6 min on 16 vCPUs (AMD EPYC).", "Our DFT code, HSE06 DFPT permittivity and Born charges with their ground state (28 atoms, 8 k-points): 21 min on 32 vCPUs (Intel Xeon).", "Our DFT code, r²SCAN DFPT permittivity and Born charges with their ground state, 2 runs (28 atoms): 2.2 min (8 k-points) and 10 min (24 k-points, 192-point k-mesh for the field's response in a reduced basis) on 16 vCPUs (Intel Xeon).", "Together these used 15 vCPU-hours."]}}